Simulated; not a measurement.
{"formula": "NaPb2InCl6", "space_group": "R3", "property": "effective masses", "method": {"name": "r²SCAN+rVV10 without spin–orbit coupling or phonons, as the bare bands' conductivity masses, averaged over each edge's carriers at 300 K", "program": "The DFT code and BoltzTraP2 26.3.1"}, "notes": ["A carrier's mass is the harmonic mean over directions.", "The distance to the next band is the least at one k-point, among the states within 0.1 eV of the edge.", "Spin–orbit coupling on its heavy atoms can change the masses markedly.", "Coordinates of k are in the reciprocal axes of the conventional cell.", "The remaining notes are on the crystal's structure and ground state.", "Without spin–orbit coupling, the gap in r²SCAN+rVV10 of a halide of Tl or Pb is typically about 10% too narrow.", "With spin–orbit coupling a gap in r²SCAN+rVV10 is usually too narrow, so it needn't be nearer the real one than the gap without."], "caution": "Some of these results are doubtful; see the notes after them.", "structure": {"cell": {"a": 7.657, "c": 17.155}, "sites": [["Na", "3a", 0, 0, 0], ["Pb", "3a", 0, 0, 0.2262], ["Pb", "3a", 0, 0, 0.7105], ["In", "3a", 0, 0, 0.4714], ["Cl", "9b", 0.0375, 0.3954, 0.2703], ["Cl", "9b", 0.0867, 0.7054, 0.7821]], "relaxed_in": "r²SCAN+rVV10", "starting_structure": "a calculated one from the Alexandria database"}, "values": {"electron_mass_mₑ": 2.2, "electron_masses_by_direction_mₑ": {"in the ab plane": 2.8, "along c": 1.6}, "electron_density_of_states_mass_mₑ": 7.0, "effective_density_of_conduction_states_at_300_K_per_cm3": 4.7e+20, "conduction_bottom_at": "near k = (0.22, 0.5, 0.56)", "distance_to_the_next_conduction_band_eV": 0.48, "hole_mass_mₑ": 3.2, "hole_masses_by_direction_mₑ": {"in the ab plane": 4.6, "along c": 2.0}, "hole_density_of_states_mass_mₑ": 3.2, "effective_density_of_valence_states_at_300_K_per_cm3": 1.5e+20, "valence_top_at": "zone-boundary point k = (0, 0, 1.5)", "distance_to_the_next_valence_band_eV": 0.93}, "ground_state": {"method": "r²SCAN+rVV10", "program": "dft", "energy_above_hull_meV_per_atom": 70, "magnetic_order": "none"}, "notes_on_the_results": {"notes": ["The remaining notes are on the crystal's structure and ground state.", "The crystal's relaxation moved far from the starting structure."], "on_the_method": {"known_error": "We have no test on bands as narrow as its holes', whose masses depend strongly on the functional, and whose real carriers often hop as small polarons."}}, "run_times": {"this_property": ["r²SCAN+rVV10 single point with band energies, 2 runs (10 atoms, 50 k-points): 8 s (bands at 1 k-point) and 16 s (bands at 40 k-points) on 4 vCPUs (Intel Xeon).", "r²SCAN+rVV10 single point with band energies, 4 runs (10 atoms, 50 k-points): from 20 s (bands at 276 k-points) to 36 s (bands at 320 k-points) on 16 vCPUs, summing to 1.9 min.", "BoltzTraP2, band interpolation and Boltzmann transport (10 atoms, 2 bands, 545 irreducible k-points): 3 s on 4 vCPUs (AMD EPYC).", "Together these used 32 vCPU-minutes."]}}